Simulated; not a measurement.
{"material": "amorphous HfO₂", "defect": "Pb in place of Hf", "method": "These results are calculated by density functional theory, in the hybrid HSE06 unless a key names another functional. The film is modelled by 6 periodic cells, with no surface, which were chosen from 12 for a low energy and a wide gap. First the learned potential PET-MAD-S 1.6 quenched them from the melt at about 70 K/ps, with springs to keep hot anions from pairing. r²SCAN then aged each by keeping whichever of over 100 local disturbances lowered it, and r²SCAN+rVV10 relaxed it to zero stress. Plain r²SCAN then relaxed its atoms once more. Each site is a random Hf atom of a cell. The film only relaxes about the defect, and isn't melted or annealed with it, so an impurity that was there during growth may be bonded otherwise. Our plane-wave PAW DFT code relaxed each charge at fixed volume and spin, first in r²SCAN (500 eV) from distorted starts and from the neighbouring charges' structures, and then in HSE06 (450 eV) from the best of those, at Γ. Spin–orbit coupling and zero-point motion are left out. Charged cells have Kumagai and Oba's correction, and vertical levels that of Gake et al., both in our own code, with the film's dielectric constants from perturbation theory in r²SCAN, at Γ in one to three of its cells.", "known_error": "In our tests, mostly on vacancies, H and main-group guests in oxides and nitrides, a site's thermodynamic level in HSE06 moved by 0.05 eV in VASP at the same structures (root mean square), by 0.2 in a cell four times as large, and by 0.2 with 60% more starts, which moved a mean of six sites by 0.1. Most hardly moved, and a few by 1 eV or more. Those starts moved HSE06's vertical levels by 0.4 eV, and formation energies in both HSE06 and r²SCAN by 0.2, apart from two sites in Si₃N₄. Where we compared them, HSE06's gaps of such cells lay from about 1.5 eV under measured ones (SiO₂ and AlN) to about 1 over (Nb₂O₅), so whether a level near an edge is in a real film's gap isn't settled.", "check_against_measurements": "In HSE06, eleven vertical levels in amorphous oxides were 0.9 eV from measured absorption, photoemission and detrapping energies (root mean square), which misses our bar of 0.6, though an absorption also has the attraction that these leave out. The error in a change was 1.2 eV, against 2.1 for predicting none. HSE06's thermodynamic levels in two silicate glasses failed against redox potentials in melts: under 80% of pairs were in order, and changes were worse than predicting none. A melt compensates each charge and these cells don't, and the errors follow the defect's charge, by about 1 eV for each unit.", "definitions": "A level is the Fermi level at which two relaxed charges are equal in energy, whatever barrier lies between them. A vertical level keeps the atoms of its first charge, and has no attraction between electron and hole. Each method's edges are its own highest filled and lowest empty levels of the same cell with nothing added. They can be tail states, and they and the film's own traps can lie on the miscoordinated atoms that a fast quench leaves. U is the level at which a charge gains an electron less that at which it loses one. It is given only at sites where every carrier is on or beside the defect, and the spin on the Pb changes in both steps with no bond between anions made or broken, so its mean needn't be the difference of the mean levels. A carrier counts as spread if under about half of it lies in a sphere of 15 atoms' volume. So small a cell can't hold a shallow, hydrogen-like state. A state with no unpaired electron is spin-restricted. Each method has its own state of each charge, which is the lowest that it found, except that one with a spread carrier has to be 0.7 eV lower to count, and one with a carrier trapped elsewhere 0.5 eV. Charges that weren't tried can be lower, as the film itself can trap further carriers. A bond is any contact within 0.45 Å of the covalent radii's sum that no third atom bridges at over 80°. Formation energies have the Fermi level at the method's own valence edge, and exchange atoms with fcc Pb and hcp Hf. They leave out what the glass itself gained, where undoing the defect shows a gain. If the Pb held all the change, its formal valence would be the charge plus 4. An atom's spin or share is that in its Voronoi cell.", "charges_tried": ["+1", "0", "−1", "−2"], "site": "5 of 6", "place_angstrom": [8.52, 8.48, 0.38], "bonds_of_the_Hf_that_was_there_in_r2scan": "O at 2.09, O at 2.10, O at 2.11, O at 2.12, O at 2.14, O at 2.16, O at 2.22 Å", "the_host_cells_atoms_by_number_of_bonds_in_r2scan": {"Hf": {"5": 1, "6": 17, "7": 16, "8": 1, "9": 1}, "O": {"2": 2, "3": 48, "4": 22}}, "structure_before_relaxing_made_from_the_r2scan_host": {"lattice_angstrom": [[11.121, 0.202, -0.323], [0.203, 11.042, -0.149], [-0.323, -0.149, 10.817]], "positions_angstrom": {"Hf1": [4.98, 5.27, 3.17], "Hf2": [10.66, 5.91, 9.07], "Hf3": [10.78, 9.32, 4.62], "Hf4": [8.72, 0.39, 9.89], "Hf5": [2.32, 7.56, 9.04], "Hf6": [1.1, 0.61, 3.82], "Hf7": [5.89, 2.84, 9.09], "Hf8": [9.4, 3.11, 7.99], "Hf9": [2.0, 3.44, 8.98], "Hf10": [10.93, 4.09, 4.29], "Hf11": [3.6, 10.79, 1.56], "Hf12": [7.27, 9.58, 3.83], "Hf13": [7.41, 6.51, 8.43], "Hf14": [3.95, 2.83, 0.96], "Hf15": [3.06, 3.45, 5.33], "Hf16": [5.07, 8.08, 0.46], "Hf17": [4.77, 7.04, 6.09], "Hf18": [9.9, 5.91, 1.85], "Hf19": [1.32, 6.04, 6.31], "Hf20": [1.15, 1.34, 0.29], "Hf21": [9.69, 2.65, 1.61], "Hf22": [2.74, 8.35, 3.7], "Hf23": [10.43, 8.99, 8.41], "Hf24": [6.66, 0.23, 1.15], "Hf25": [2.11, 5.66, 0.87], "Hf26": [8.87, 1.4, 5.24], "Hf27": [3.83, 10.67, 5.91], "Hf28": [0.79, 0.04, 7.75], "Hf29": [7.2, 9.42, 6.94], "Hf30": [5.41, 1.33, 4.02], "Hf31": [6.93, 5.32, 0.62], "Hf32": [4.43, 10.72, 9.2], "Hf33": [6.43, 3.91, 5.71], "Hf34": [0.59, 8.79, 1.26], "Hf35": [8.18, 6.65, 5.09], "O36": [8.67, 4.35, 1.07], "O37": [10.14, 7.97, 1.64], "O38": [5.57, 1.1, 10.1], "O39": [9.6, 5.77, 3.84], "O40": [1.12, 7.64, 5.08], "O41": [0.56, 7.69, 10.29], "O42": [5.56, 6.47, 1.66], "O43": [5.19, 10.17, 0.38], "O44": [9.01, 8.42, 4.2], "O45": [1.25, 2.38, 4.8], "O46": [3.94, 3.25, 9.78], "O47": [5.96, 7.8, 7.59], "O48": [0.91, 9.47, 3.23], "O49": [6.46, 4.76, 9.46], "O50": [1.7, 5.43, 9.55], "O51": [2.92, 0.15, 7.9], "O52": [0.31, 6.98, 7.92], "O53": [10.58, -0.02, 9.11], "O54": [3.12, 10.57, 3.61], "O55": [3.07, 6.75, 7.3], "O56": [9.07, 7.45, 9.44], "O57": [3.5, 6.95, 0.02], "O58": [9.49, 2.67, 3.74], "O59": [3.82, 1.52, 5.39], "O60": [0.0, 3.83, 8.78], "O61": [4.81, 3.33, 3.99], "O62": [5.56, 10.47, 4.6], "O63": [1.73, 7.18, 2.15], "O64": [0.06, 5.55, 0.54], "O65": [4.97, 1.23, 2.02], "O66": [7.13, 9.21, 1.81], "O67": [4.55, 5.03, 5.66], "O68": [10.21, 1.58, 6.78], "O69": [8.44, 3.38, 6.28], "O70": [6.57, 8.01, 5.03], "O71": [6.51, 7.24, 10.26], "O72": [10.36, 2.31, -0.39], "O73": [5.53, 10.49, 7.42], "O74": [10.8, 5.14, 6.0], "O75": [7.87, 2.03, 8.84], "O76": [2.0, 3.34, 0.27], "O77": [7.16, 0.42, 3.14], "O78": [8.53, 7.67, 6.91], "O79": [7.39, 10.06, 10.35], "O80": [1.75, 4.89, 4.66], "O81": [3.7, 8.69, 5.56], "O82": [8.36, -1.0, 8.35], "O83": [6.99, 5.67, 6.59], "O84": [2.42, 1.56, 2.18], "O85": [3.38, 4.58, 2.01], "O86": [4.05, 6.82, 4.01], "O87": [1.18, 1.61, 9.02], "O88": [6.84, 5.29, 4.09], "O89": [5.77, 3.83, 1.31], "O90": [3.92, 8.78, 2.04], "O91": [2.39, 3.99, 7.09], "O92": [8.87, 5.04, 8.53], "O93": [8.27, 1.39, 0.86], "O94": [10.12, 9.84, -0.04], "O95": [8.08, 10.58, 5.48], "O96": [11.11, 1.24, 1.8], "O97": [1.44, 9.28, 8.47], "O98": [1.82, 10.35, 0.72], "O99": [5.49, 3.0, 7.24], "O100": [10.67, 9.74, 6.53], "O101": [1.69, 10.79, 5.66], "O102": [6.91, 2.06, 5.01], "O103": [10.45, 11.26, 4.11], "O104": [3.31, 0.96, -0.1], "O105": [8.13, 6.72, 1.45], "O106": [3.96, 8.71, 9.39], "O107": [11.02, 4.19, 2.27], "Pb108": [8.52, 8.48, 0.38]}}, "gap_in_hse06_ev": 5.72, "gap_in_r2scan_ev": 4.56, "levels": [{"charges": "+1/0", "above_valence_edge_in_hse06_ev": 0.75, "below_conduction_edge_in_hse06_ev": 4.96, "above_valence_edge_in_r2scan_ev": 0.05, "notes_on_hse06": ["Here the spin changes on the atoms beside the Pb, and hardly on the Pb itself."]}, {"charges": "0/−1", "above_valence_edge_in_hse06_ev": 3.04, "below_conduction_edge_in_hse06_ev": 2.67, "above_valence_edge_in_r2scan_ev": 2.17}, {"charges": "−1/−2", "above_valence_edge_in_hse06_ev": 2.45, "below_conduction_edge_in_hse06_ev": 3.26, "above_valence_edge_in_r2scan_ev": 1.69}, {"charges": "0/−2", "above_valence_edge_in_hse06_ev": 2.75, "below_conduction_edge_in_hse06_ev": 2.97, "above_valence_edge_in_r2scan_ev": 1.93}], "vertical_levels": [{"from_charge": "+1", "to_charge": "0", "above_valence_edge_in_hse06_ev": 2.5, "below_conduction_edge_in_hse06_ev": 3.22}, {"from_charge": "0", "to_charge": "−1", "above_valence_edge_in_hse06_ev": 4.34, "below_conduction_edge_in_hse06_ev": 1.37}, {"from_charge": "−1", "to_charge": "0", "above_valence_edge_in_hse06_ev": 1.77, "below_conduction_edge_in_hse06_ev": 3.95}, {"from_charge": "−1", "to_charge": "−2", "above_valence_edge_in_hse06_ev": 3.67, "below_conduction_edge_in_hse06_ev": 2.05}, {"from_charge": "−2", "to_charge": "−1", "above_valence_edge_in_hse06_ev": 1.42, "below_conduction_edge_in_hse06_ev": 4.29}], "u_by_charge_in_hse06_ev": {"−1": -0.59}, "states_in_hse06": [{"charge": "+1", "unpaired_electrons": 1, "carriers": "on or beside the defect", "lowest_of_the_charges_tried_at_fermi_levels": "below 0.75 eV", "formation_energy_in_r2scan_ev": 8.9, "correction_included_in_hse06_ev": 0.01, "bonds_of_the_added_Pb": "O at 2.03, O at 2.10, O at 2.10, O at 2.18, O at 2.21, O at 2.23 Å", "atoms_with_most_spin": [{"atom": "O94", "spin": 0.55, "from_the_added_atom_angstrom": 2.7, "bonds": "Hf at 2.20, Hf at 2.21, Hf at 2.45 Å"}, {"atom": "O53", "spin": 0.4, "from_the_added_atom_angstrom": 4.5, "bonds": "Hf at 2.06, Hf at 2.10, Hf at 2.17 Å"}], "other_minima": [{"uncorrected_energy_over_this_in_hse06_ev": -0.3, "unpaired_electrons": 1, "carriers": "some trapped elsewhere in the film"}, {"uncorrected_energy_over_this_in_hse06_ev": 0.07, "unpaired_electrons": 1}, {"uncorrected_energy_over_this_in_hse06_ev": 0.45, "unpaired_electrons": 1}], "unpaired_electrons_tried_in_either_method": [1], "starts": {"HSE06": 4, "r²SCAN": 19}, "largest_force_ev_per_angstrom": 0.026, "relaxed_positions_of_atoms_that_moved_over_0.15_angstrom": {"Hf3": [10.74, 9.15, 4.48], "Hf4": [8.61, 0.65, 9.71], "Hf8": [9.43, 3.51, 7.47], "Hf10": [10.83, 3.94, 4.37], "Hf12": [7.23, 9.43, 3.84], "Hf23": [10.18, 8.98, 8.21], "Hf26": [8.82, 1.13, 4.95], "Hf29": [7.04, 9.41, 6.88], "Hf30": [5.54, 1.34, 4.1], "Hf33": [6.32, 4.0, 5.66], "Hf34": [0.79, 8.78, 1.18], "Hf35": [8.17, 6.46, 5.18], "O37": [10.24, 8.12, 1.58], "O38": [5.8, 1.02, 9.94], "O39": [9.75, 5.77, 3.97], "O41": [0.75, 7.43, 10.43], "O44": [8.95, 8.26, 4.15], "O47": [5.86, 7.92, 7.69], "O53": [10.31, 0.05, 8.72], "O57": [3.6, 6.85, -0.08], "O58": [9.39, 2.59, 3.63], "O60": [-0.12, 3.74, 8.94], "O67": [4.4, 5.03, 5.5], "O68": [10.0, 1.88, 6.36], "O69": [8.36, 4.33, 5.91], "O72": [10.39, 2.11, -0.32], "O74": [10.87, 4.8, 6.21], "O75": [8.0, 2.3, 8.58], "O77": [7.3, 0.42, 3.22], "O79": [7.73, 10.15, 10.58], "O82": [8.13, -0.99, 8.33], "O83": [6.53, 5.81, 6.67], "O92": [8.85, 5.22, 8.43], "O93": [8.17, 1.61, 0.77], "O94": [10.55, 9.96, -0.56], "O95": [8.1, 10.43, 5.41], "O97": [1.25, 9.23, 8.55], "O100": [10.65, 9.72, 6.36], "O102": [7.0, 2.1, 5.21], "O103": [10.48, 11.08, 3.94], "O105": [8.18, 6.72, 1.59]}}, {"charge": "0", "unpaired_electrons": 0, "lowest_of_the_charges_tried_at_fermi_levels": "above 0.75 eV and below 2.75 eV", "formation_energy_in_r2scan_ev": 8.95, "bonds_of_the_added_Pb": "O at 2.06, O at 2.12, O at 2.15, O at 2.17, O at 2.23, O at 2.35, O at 2.39 Å", "unpaired_electrons_tried_in_either_method": [0], "starts": {"HSE06": 2, "r²SCAN": 13}, "largest_force_ev_per_angstrom": 0.044, "relaxed_positions_of_atoms_that_moved_over_0.15_angstrom": {"Hf3": [10.71, 9.11, 4.43], "Hf4": [8.69, 0.57, 9.68], "Hf8": [9.37, 3.5, 7.49], "Hf10": [10.72, 3.86, 4.44], "Hf12": [7.22, 9.42, 3.83], "Hf23": [10.19, 8.99, 8.23], "Hf26": [8.77, 1.15, 4.84], "Hf28": [0.83, -0.12, 7.75], "Hf29": [7.03, 9.39, 6.86], "Hf33": [6.26, 3.99, 5.67], "Hf34": [0.72, 8.8, 1.16], "Hf35": [8.13, 6.44, 5.18], "O37": [10.27, 8.06, 1.73], "O38": [5.73, 1.06, 9.99], "O39": [9.67, 5.72, 3.97], "O41": [0.75, 7.39, 10.46], "O44": [8.91, 8.23, 4.16], "O47": [5.83, 7.93, 7.68], "O51": [2.89, -0.03, 7.93], "O53": [10.2, 0.14, 8.44], "O57": [3.6, 6.83, -0.09], "O58": [9.27, 2.58, 3.52], "O60": [-0.14, 3.71, 8.93], "O67": [4.34, 5.0, 5.52], "O68": [10.0, 2.17, 6.06], "O69": [8.3, 4.36, 5.93], "O72": [10.44, 2.05, -0.35], "O74": [10.81, 4.87, 6.22], "O75": [8.0, 2.26, 8.57], "O77": [7.29, 0.44, 3.22], "O79": [7.62, 10.15, 10.47], "O80": [1.56, 4.81, 4.73], "O82": [8.13, -1.09, 8.33], "O83": [6.45, 5.8, 6.69], "O87": [1.18, 1.46, 9.06], "O88": [6.72, 5.4, 4.08], "O91": [2.36, 3.81, 7.08], "O92": [8.82, 5.2, 8.43], "O93": [8.21, 1.57, 0.75], "O94": [10.44, 9.85, -0.42], "O95": [8.1, 10.42, 5.4], "O97": [1.22, 9.24, 8.65], "O100": [10.71, 9.58, 6.33], "O102": [6.95, 2.1, 5.22], "O103": [10.47, 11.07, 3.95], "O107": [10.97, 4.13, 2.4]}}, {"charge": "−1", "unpaired_electrons": 1, "carriers": "on or beside the defect", "formation_energy_in_r2scan_ev": 11.12, "correction_included_in_hse06_ev": 0.13, "bonds_of_the_added_Pb": "O at 2.17, O at 2.24, O at 2.29, O at 2.35, O at 2.38, O at 2.40, O at 2.49 Å", "atoms_with_most_spin": [{"atom": "Pb108", "spin": 0.31}, {"atom": "O79", "spin": 0.14, "from_the_added_atom_angstrom": 2.2, "bonds": "Hf at 1.97, Hf at 2.10, Pb at 2.17 Å"}, {"atom": "O105", "spin": 0.11, "from_the_added_atom_angstrom": 2.2, "bonds": "Hf at 1.99, Hf at 2.04, Pb at 2.24 Å"}, {"atom": "O37", "spin": 0.11, "from_the_added_atom_angstrom": 2.4, "bonds": "Hf at 2.05, Hf at 2.15, Pb at 2.38, Hf at 2.56 Å"}], "unpaired_electrons_tried_in_either_method": [1], "starts": {"HSE06": 1, "r²SCAN": 19}, "largest_force_ev_per_angstrom": 0.02, "relaxed_positions_of_atoms_that_moved_over_0.15_angstrom": {"Hf3": [10.7, 9.03, 4.29], "Hf4": [8.72, 0.53, 9.69], "Hf8": [9.37, 3.47, 7.5], "Hf10": [10.71, 3.84, 4.47], "Hf12": [7.17, 9.41, 3.82], "Hf18": [9.98, 5.9, 2.01], "Hf20": [1.25, 1.34, 0.41], "Hf23": [10.17, 8.96, 8.11], "Hf26": [8.77, 1.11, 4.83], "Hf28": [0.81, -0.11, 7.73], "Hf29": [7.0, 9.39, 6.86], "Hf33": [6.27, 3.99, 5.68], "Hf35": [8.12, 6.45, 5.17], "O37": [10.42, 8.0, 1.96], "O39": [9.71, 5.73, 4.03], "O41": [0.77, 7.41, 10.47], "O44": [8.84, 8.23, 4.14], "O47": [5.84, 7.91, 7.7], "O51": [2.88, -0.01, 7.93], "O53": [10.15, 0.12, 8.33], "O57": [3.62, 6.85, -0.1], "O58": [9.26, 2.57, 3.52], "O60": [-0.16, 3.7, 8.96], "O63": [1.91, 7.19, 2.15], "O66": [6.9, 9.29, 1.85], "O67": [4.35, 4.99, 5.55], "O68": [9.99, 2.16, 6.04], "O69": [8.31, 4.34, 5.93], "O72": [10.44, 2.03, -0.36], "O74": [10.84, 4.83, 6.25], "O75": [7.99, 2.25, 8.58], "O77": [7.3, 0.42, 3.22], "O79": [7.57, 10.23, 10.42], "O80": [1.58, 4.8, 4.74], "O82": [8.11, -1.13, 8.32], "O83": [6.48, 5.8, 6.7], "O87": [1.16, 1.44, 9.06], "O88": [6.72, 5.38, 4.08], "O91": [2.37, 3.77, 7.11], "O92": [8.82, 5.18, 8.42], "O93": [8.2, 1.59, 0.76], "O94": [10.49, 9.94, -0.44], "O95": [8.07, 10.42, 5.4], "O97": [1.2, 9.23, 8.6], "O100": [10.69, 9.49, 6.22], "O102": [6.96, 2.1, 5.21], "O103": [10.46, 11.03, 3.92], "O105": [8.19, 6.69, 1.67], "O107": [10.95, 4.12, 2.43]}}, {"charge": "−2", "unpaired_electrons": 0, "carriers": "on or beside the defect", "lowest_of_the_charges_tried_at_fermi_levels": "above 2.75 eV", "formation_energy_in_r2scan_ev": 12.81, "correction_included_in_hse06_ev": 0.41, "bonds_of_the_added_Pb": "O at 2.30, O at 2.42, O at 2.42, O at 2.42, O at 2.42 Å", "unpaired_electrons_tried_in_either_method": [0, 2], "starts": {"HSE06": 1, "r²SCAN": 31}, "largest_force_ev_per_angstrom": 0.022, "relaxed_positions_of_atoms_that_moved_over_0.15_angstrom": {"Hf3": [10.7, 8.97, 4.12], "Hf4": [8.77, 0.45, 9.73], "Hf8": [9.38, 3.46, 7.51], "Hf10": [10.7, 3.82, 4.48], "Hf12": [7.14, 9.42, 3.8], "Hf18": [9.98, 5.91, 2.04], "Hf20": [1.24, 1.32, 0.43], "Hf23": [10.14, 8.91, 7.91], "Hf26": [8.78, 1.08, 4.81], "Hf29": [6.98, 9.41, 6.84], "Hf33": [6.29, 3.99, 5.68], "Hf35": [8.11, 6.46, 5.14], "O36": [8.8, 4.41, 0.93], "O37": [10.55, 7.94, 2.12], "O39": [9.76, 5.77, 4.08], "O40": [1.16, 7.52, 4.95], "O41": [0.75, 7.46, 10.46], "O44": [8.78, 8.24, 4.08], "O47": [5.85, 7.92, 7.7], "O48": [1.09, 9.48, 3.13], "O51": [2.88, 0.0, 7.94], "O53": [10.12, 0.07, 8.24], "O56": [9.17, 7.44, 9.27], "O57": [3.62, 6.87, -0.12], "O58": [9.25, 2.57, 3.51], "O60": [-0.17, 3.7, 8.97], "O63": [1.98, 7.2, 2.14], "O66": [6.78, 9.32, 1.86], "O67": [4.37, 4.98, 5.59], "O68": [10.0, 2.14, 6.04], "O69": [8.34, 4.33, 5.91], "O70": [6.45, 7.99, 5.11], "O72": [10.45, 2.05, -0.37], "O73": [5.49, 10.65, 7.41], "O74": [10.88, 4.8, 6.25], "O75": [7.99, 2.25, 8.59], "O77": [7.29, 0.42, 3.22], "O79": [7.45, 10.31, 10.31], "O80": [1.62, 4.79, 4.74], "O82": [8.11, -1.18, 8.3], "O83": [6.51, 5.81, 6.69], "O87": [1.13, 1.44, 9.06], "O88": [6.71, 5.37, 4.09], "O91": [2.4, 3.7, 7.13], "O92": [8.82, 5.17, 8.4], "O93": [8.23, 1.56, 0.79], "O94": [10.5, 10.15, -0.29], "O95": [8.06, 10.43, 5.4], "O97": [1.17, 9.22, 8.51], "O98": [1.97, 10.33, 0.72], "O100": [10.63, 9.36, 6.08], "O102": [6.97, 2.1, 5.21], "O103": [10.45, 11.0, 3.88], "O105": [8.16, 6.6, 1.82], "O106": [3.82, 8.79, 9.41], "O107": [10.94, 4.13, 2.45], "Pb108": [8.63, 8.57, 0.49]}}]}